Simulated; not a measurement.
{"formula": "URh2Ge2", "space_group": "P4/nmm", "property": "altermagnetism and spin splitting", "method": {"name": "r²SCAN", "program": "dft", "known_error": "Its classing of a given order agreed with a second analysis for all 137 antiferromagnets in our tests, so it is as sure as the calculated order and structure."}, "notes": ["These values belong to the calculated collinear order, which may well not be the real one, and another order would have others.", "The values leave out spin–orbit coupling.", "The remaining notes are on the crystal's structure and ground state.", "A real form can lie above another if it is made at high pressure or temperature. DFT can also misrank two forms, as r²SCAN puts rutile above anatase, and hcp Co above bcc.", "A partly filled 5f shell has several states in r²SCAN, and a calculation can end in one that is up to 0.1 eV per atom above the lowest, with another gap and another ranking of the magnetic orders. In our tests, r²SCAN's volumes for metals with moments on uranium ran from 4% too small to 7% too large.", "The moments on uranium are the spins alone, without the orbital moment, which opposes the spin and is usually as large or larger. The real moments on uranium, and their order, may be quite different, and in many such metals they vanish.", "DFT can miss strong correlation in the 5f bands of uranium, so the real states at the Fermi level may be quite different.", "r²SCAN can give a metal moments that are too large, or that the real one lacks, and can choose the wrong order."], "caution": "The crystal's structure or ground state is in some doubt; see the notes after the results.", "values": {"is_altermagnet": false, "largest_spin_moment_within_a_sphere_μB": 2.45}, "structure": {"origin_choice": 2, "cell": {"a": 4.248, "c": 9.878}, "sites": [["U", "2c", 0.25, 0.25, 0.2581], ["Rh", "2a", 0.75, 0.25, 0], ["Rh", "2c", 0.25, 0.25, 0.6266], ["Ge", "2b", 0.75, 0.25, 0.5], ["Ge", "2c", 0.25, 0.25, 0.8696]], "relaxed_in": "r²SCAN", "starting_structure": "a calculated one from the Materials Project"}, "ground_state": {"method": "r²SCAN", "program": "dft", "energy_above_hull_meV_per_atom": 7, "magnetic_order": "antiferromagnetic"}, "notes_on_the_results": {"notes": ["In the calculated order, spins are parallel out to 4.25 Å, and opposed in all of the U–U pairs at 5.64 Å and in none at 5.92 Å. The real crystal's pattern can be another.", "It isn't an altermagnet, since a translation takes one spin's atoms to the other's, which makes the two spins' bands the same at every k-point. None of the orders that were searched is one.", "The remaining notes are on the crystal's structure and ground state.", "The crystal lies 7 meV per atom above another structure of this formula, one from the Materials Project in space group I4/mmm."]}}